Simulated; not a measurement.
{"formula": "CrWN2", "space_group": "Amm2", "property": "orbital make-up of the electronic states", "method": {"name": "r²SCAN, with Löwdin's projections of the states", "program": "our DFT code", "known_error": "In our tests on 61 crystals, our DFT code and VASP agreed within 0.05 eV on a centre and 1 point on a share nine times in ten, but another choice of orbitals often changes a share by 10 to 60% of itself, and typically moves a centre by 0.1 eV, or by 0.3 for an early metal's d and 0.7 for a metal's p."}, "notes": ["Our DFT code projects the states on free atoms' orbitals, made orthogonal by Löwdin's method, and our own script averages over energy, so counts and shares are approximate.", "A shell's centre is the mean energy of the middle 80% of its filled states, over all its element's atoms, and its marks are the means around their 10% and 90% points. Its count includes its share of the bonds, so a formally empty shell has one too.", "What a shell has below the lowest energy that is counted, as in the 2s bands of N, O and F, is left out, so its count can be short.", "Energies are from the Fermi level, and states are counted down to −12 eV. A shell may have gaps between its marks, so its centre is a mean and needn't be a level. Weight in a distant band can pull a mark far out, and the centre too.", "Densities of states are of both spins, and are converged to about 5%, except beside narrow peaks and in dips. Those at the Fermi level are averaged over about 0.1 eV, so beside a steep edge they take in its tail.", "The rest of the states lies in shells that aren't named, such as most elements' outer s, or in no orbital, as between the atoms. Most metals' empty p shells aren't projected on, so their neighbours' counts and shares take in part of that weight.", "These states are calculated without spin–orbit coupling, which would split W 5d.", "The remaining notes are on the crystal's structure and ground state.", "r²SCAN can give a metal moments that are too large, or that the real one lacks, and can choose the wrong order."], "caution": "The crystal's structure or ground state is in some doubt; see the notes after the results.", "structure": {"cell": {"a": 5.594, "b": 2.855, "c": 5.096}, "sites": [["Cr", "2a", 0, 0, 0], ["W", "2b", 0.5, 0, 0.1444], ["N", "4c", 0.2707, 0, 0.4738]], "relaxed_in": "r²SCAN", "starting_structure": "a calculated one from the Materials Project"}, "values": {"filled_shells": {"Cr 3d": {"electrons_per_atom": 4.6, "centre_eV": -2.35, "lower_mark_eV": -6.0, "upper_mark_eV": -0.8}, "W 5d": {"electrons_per_atom": 4.0, "centre_eV": -4.67, "lower_mark_eV": -8.0, "upper_mark_eV": -1.5}, "N 2p": {"electrons_per_atom": 4.2, "centre_eV": -5.52, "lower_mark_eV": -7.9, "upper_mark_eV": -2.7}}, "states_at_the_fermi_level_per_eV_per_atom": 0.02, "mean_states_per_eV_per_atom_in_ranges_from_the_fermi_level": {"−1.5 to 0 eV": 0.47, "−0.3 to 0 eV": 0.032, "0 to 0.3 eV": 0.028, "0 to 1.5 eV": 0.14}, "shares_at_the_fermi_level_percent": {"Cr 3d": 44, "W 5d": 40, "N 2p": 13, "the rest": 2}, "states_at_the_fermi_level_per_eV_per_atom_of_its_element": {"Cr 3d": 0.035, "W 5d": 0.032, "N 2p": 0.005}}, "ground_state": {"method": "r²SCAN", "program": "our DFT code", "energy_above_hull_meV_per_atom": 46, "magnetic_order": "antiferromagnetic"}, "notes_on_the_results": {"notes": ["Within 1.5 eV of the Fermi level the density of states, per eV and atom and averaged over about 0.1 eV, is highest (1.08) at −1.40 eV. It stays above half of that from −2.12 to −1.07 eV. Within 1.5 eV of the Fermi level it is lowest (0.016) at −0.05 eV.", "The remaining notes are on the crystal's structure and ground state.", "The crystal's relaxation began in space group R3m with 4 atoms in the primitive cell, and didn't keep that symmetry.", "The ground state's bands, in r²SCAN, touch or overlap only slightly, and that functional can close a real gap."]}, "run_times": {"this_property": ["Our DFT code, r²SCAN single point with density of states (8 atoms, 588 k-points, 3,588-point k-mesh for the density of states, spin-polarised): 24 s on 16 vCPUs (AMD EPYC)."]}}